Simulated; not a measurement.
{"formula": "MgFeIrO6", "space_group": "P-31c", "property": "lattice thermal conductivity", "of": {"temperature_K": 600}, "method": {"name": "the phonons' Boltzmann equation with three-phonon, four-phonon and isotope scattering but none by electrons or spins, and wave-like tunnelling between branches, on forces from r²SCAN+U", "program": "The DFT code, phono3py 4.13 and FourPhonon 1.3, with our own scripts for the force constants", "known_error": "In our test on six metals, against the lattice's part in published calculations that have the electrons' scattering, three came within 15% and three were about 2 to 4 times too high, and four carbides and nitrides that we checked for their high values were 4 to 9 times too high."}, "notes": ["The crystal is taken as perfectly ordered, and any mixing of its elements on one kind of site, as in a solid solution, would usually lower the conductivity, and greatly if their masses differ widely.", "The conductivity is a mean over directions, for the perfect lattice as it is at 0 K, whether or not that survives to this temperature.", "The force constants were fitted to the forces in 78 randomly displaced supercells, without the long-range forces of Born charges, which need a gap.", "The forces are those of the ferrimagnetic state that was calculated, at 0 K. Heat that the spins carry is left out, and so is their scattering of phonons. That scattering would lower the lattice's part, above all where the spins are disordered.", "The strongest bonds set the cubic forces' share, which says little of a loosely held atom.", "The carriers' medians are weighted by the heat that each mode carries, and that of the free path needn't be the product of the other two. These medians follow whichever modes still carry the heat, so more scattering can raise them.", "Branches are counted from the lowest at each wavevector.", "The phonons' mesh has 405 wavevectors, and a listed mode's share of the heat is that of all its equivalent wavevectors together. The modes nearest Γ also stand for the longer waves that the mesh misses, so their shares, and those of the lowest frequencies, depend on the mesh.", "Tunnelling between branches is in the conductivity, and is left out of the shares of the heat and of the medians.", "The heat capacity and the diffusivity too are the vibrations' alone.", "The supercells' electrons are smeared by 0.2 eV, which weakens any anomaly that comes from the Fermi surface.", "Wavevectors q are in the reciprocal axes of the conventional cell.", "The values leave out spin–orbit coupling.", "The remaining notes are on the crystal's structure and ground state.", "The magnetic orders were compared without spin–orbit coupling, which is strong on Ir, and can change which is lowest.", "r²SCAN+U can choose the wrong magnetic order, or give one to a crystal that really has none."], "caution": "Some of these results are doubtful; see the notes after them.", "values": {"conductivity_W_per_m_K": 2.8, "conductivity_by_axis_W_per_m_K": {"a": 2.8, "b": 2.8, "c": 2.8}, "isotopically_pure_conductivity_W_per_m_K": 2.8, "conductivity_in_100_nm_grains_W_per_m_K": 2.3, "conductivity_by_axis_within_one_100_nm_grain_W_per_m_K": {"a": 2.4, "b": 2.4, "c": 2.2}, "frequency_below_which_heat_is_carried_in_100_nm_grains_cm-1": {"50%": 78, "90%": 263}, "percent_of_heat_by_the_lowest_three_branches_in_100_nm_grains": 68, "lattice_thermal_diffusivity_mm2_per_s": 0.76, "isochoric_heat_capacity_MJ_per_m3_K": 3.7, "heat_carriers": {"median_free_path_nm": 16, "median_speed_km_per_s": 3.1, "median_lifetime_ps": 3.7, "percent_of_heat_capacity_that_carries_half_the_heat": 0.6}, "frequency_below_which_heat_is_carried_cm-1": {"50%": 66, "90%": 238}, "percent_of_heat_by_frequency_cm-1": {"0 to 50": 24, "50 to 100": 49, "100 to 150": 12, "150 to 200": 4, "200 to 250": 2, "250 to 300": 3, "300 to 350": 2, "over 350": 5}, "percent_of_heat_by_branch": {"1": 24, "2": 21, "3": 29, "4": 3, "5": 5, "6": 3, "7 to 54": 15}, "modes_that_carry_the_most_heat": [{"branch": 3, "at": "q = (1/9, 0, 0)", "equivalent_wavevectors": 6, "frequency_cm-1": 56, "speed_km_per_s": 6.3, "lifetime_ps": 10, "percent_of_heat": 10.2}, {"branch": 1, "at": "q = (1/9, 0, 1/5)", "equivalent_wavevectors": 12, "frequency_cm-1": 38, "speed_km_per_s": 3.1, "lifetime_ps": 18, "percent_of_heat": 7.4}, {"branch": 3, "at": "q = (0, 0, 1/5)", "equivalent_wavevectors": 2, "frequency_cm-1": 45, "speed_km_per_s": 5.5, "lifetime_ps": 26, "percent_of_heat": 6.7}, {"branch": 3, "at": "q = (1/9, 0, 1/5)", "equivalent_wavevectors": 12, "frequency_cm-1": 73, "speed_km_per_s": 5.7, "lifetime_ps": 3.7, "percent_of_heat": 5.2}, {"branch": 2, "at": "q = (1/9, 0, 1/5)", "equivalent_wavevectors": 12, "frequency_cm-1": 42, "speed_km_per_s": 3.6, "lifetime_ps": 5.8, "percent_of_heat": 3.4}, {"branch": 2, "at": "q = (1/9, 0, 0)", "equivalent_wavevectors": 6, "frequency_cm-1": 34, "speed_km_per_s": 3.9, "lifetime_ps": 8.2, "percent_of_heat": 3.2}, {"branch": 2, "at": "q = (2/9, −1/9, 1/5)", "equivalent_wavevectors": 6, "frequency_cm-1": 63, "speed_km_per_s": 3.4, "lifetime_ps": 10, "percent_of_heat": 2.0}, {"branch": 1, "at": "q = (1/9, 1/9, 0)", "equivalent_wavevectors": 6, "frequency_cm-1": 53, "speed_km_per_s": 3.4, "lifetime_ps": 8.4, "percent_of_heat": 1.9}], "heat_capacity_weighted_anharmonic_linewidth_percent_of_frequency": 4.0, "cubic_forces_at_classical_thermal_displacements_percent_of_harmonic": 24, "four_phonon_percent_of_heat_carrying_phonons_scattering": 8, "tunnelling_percent_of_conductivity": 16}, "structure": {"cell": {"a": 4.996, "c": 8.608}, "sites": [["Mg", "2c", "1/3", "2/3", 0.25], ["Fe", "2b", 0, 0, 0], ["Ir", "2d", "2/3", "1/3", 0.25], ["O", "12i", 0.0205, 0.3509, 0.6265]], "relaxed_in": "r²SCAN+U (U = 2.5 eV on Fe)", "starting_structure": "a calculated one from the Alexandria database"}, "ground_state": {"method": "r²SCAN+U", "program": "dft", "energy_above_hull_meV_per_atom": 122, "magnetic_order": "ferrimagnetic"}, "notes_on_the_results": {"notes": ["In r²SCAN+U the crystal has no gap, or one of under 0.1 eV. Heat that electrons carry, which is most of a good metal's, is left out, and so is their scattering of phonons. In our test, InAs, InSb and black phosphorus, whose calculated gaps are under 0.1 eV, came within 13% of their measured conductivities. Cu, TiC and θ-TaN came within 15% of the lattice's part in published calculations that have that scattering, but W was 4 times as high. Al was about 2 to 3.5 times as high as published even without it. TiN, HfN, TaC and NbC, which were checked for their high values, were 4 to 9 times as high as published lattice parts.", "The conductivity would be 8% higher without four-phonon scattering, and 1% higher in the relaxation-time approximation.", "Our own correction for the longest sound waves, which phono3py's mesh samples poorly, gives 14% of the conductivity.", "The grains' walls are taken to scatter every phonon. The conductivity in grains includes 0.46 W/(m K) of tunnelling, which was calculated again with the walls' scattering added to the modes' widths. The values by axis within one grain include tunnelling.", "Tunnelling isn't calculated again for the mean values without four-phonon scattering and with one isotope of each element, but is held at 0.46 W/(m K).", "By the fitted force constants, the lowest optical mode at Γ is 108 cm⁻¹, moving the atoms mostly perpendicular to c, with 66% of its kinetic energy on Ir and 26% on O; and the lowest mode of the waves that double the cell, at A, is 69 cm⁻¹, moving the atoms mostly perpendicular to c, with 55% of its kinetic energy on Ir, 25% on O and 13% on Fe. A mode can be low because its atoms are heavy, so these shares needn't show which atom is held most loosely.", "A separate calculation of its harmonic spectrum, by frozen waves, found no imaginary mode at its own wavevectors.", "The remaining notes are on the crystal's structure and ground state.", "The crystal comes out as a metal with its U, which suits insulators: a U favours moments, and an order of charges or orbitals that would open a gap can be missed.", "Spin–orbit coupling takes the ground state's density of states at the Fermi level from 0.28 to 0.35 per eV per atom."]}, "run_times": {"this_property": ["Drawing of randomly displaced supercells: 3 s on 4 vCPUs (AMD EPYC).", "r²SCAN+U single point, 82 runs (spin-polarised): from 38 s (54 atoms, 3×3×3 k-mesh) to 4.6 min (90 atoms, 48 k-points) on 16 vCPUs (AMD EPYC), summing to 2.4 h.", "phono3py and FourPhonon, phonon Boltzmann transport with three-phonon scattering and randomly sampled four-phonon processes, after a fit of force constants to given forces (18 atoms, 405 three-phonon q-points): 4.8 min on 16 vCPUs (AMD EPYC).", "Together these used 40 vCPU-hours."]}}